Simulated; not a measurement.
{"property": "adsorption energy", "adsorbate": "Si(nPr)(OMe)3", "adsorbate_name": "trimethoxy(propyl)silane", "adsorbate_formula": "C6H16O3Si", "surface": "Ru(0001), with a full layer of H in fcc hollows", "series": ["Adsorption of Si(nPr)(OMe)3 on Ru(0001), changing how the surface is ended"], "definition": "The energy of the slab with one adsorbate, less those of the relaxed clean slab and the free adsorbate, so that a negative one means binding. It has no zero-point, thermal or spin–orbit term.", "method": "Plane-wave PAW DFT, with a dipole correction and Gaussian smearing of 0.2 eV, extrapolated to none. r²SCAN+rVV10 relaxed the slabs at a cutoff of 570 eV with a shifted 2×2 mesh, and their energies are single points with a shifted 3×3 mesh. rev-vdW-DF2 and vdW-DF2 each relaxed the lowest structure and its references again, with no search of its own (so a looser form may be lower in it) and with the slab scaled to its own lattice, at 510 eV (570 for vdW-DF2). The free adsorbate is in a box, at Γ with 0.01 eV of smearing, relaxed from a conformer that the learned potential OrbMol chose. The DFT code's cutoffs are the middle of a smooth edge, and its single points have its search for lower electronic states. The slab's runs have no spin.", "slab": "The slab was cut from the bulk crystal, with 4 atomic layers. The lowest 2 are held at the bulk's places. Its pattern was then repeated in a wider cell. Its cell has 100 Ru and 25 H, and one adsorbate on one side, which is 0.63 per nm².", "search": "The learned potential PET-MAD with D3 and another learned potential proposed poses from 240 starts and 48 further moves. DFT took a few steps in 10 trials, and went on to relax 4. The search was for the whole molecule, and didn't look for its reactions, whose products may lie much lower. Starts were put in contact, so a barrier may lie between the gas and a structure here.", "known_errors": "This sort of face wasn't checked against measurements. On others r²SCAN+rVV10 mostly bound small adsorbates too strongly, with mean errors of 23% for atoms, radicals and CO on bare metals, 31% for other molecules there and 41% on bare conducting compounds. Against the RPA on its own structures, on Cu, Ru, Mo and TiN, r²SCAN+rVV10 bound molecules more strongly by 0.42 eV on average (44%, in 38 cases), and atoms and radicals by 0.45 eV (12%, in 17). rev-vdW-DF2 did so by 21% and 13%. In 70 random cases, two searches that were at least as thorough as this one differed by over 0.05 eV in five (by up to 1.2 eV, or about 50%), and in a sixth only one of them found a minimum with the molecule whole. So a lower structure is missed in a few per cent or more. In 25 cases, 1.3 to 2 times the area moved the energy by 0.02 eV on average (1%), and 0.19 at most. On ten metallic faces two more held layers moved CO's and O's energies by 0.06 eV on average (2%), and by 0.13 at most.", "adsorption_energy_eV": {"r²SCAN+rVV10": -0.84, "rev-vdW-DF2": -0.68, "vdW-DF2": -0.65}, "agreement": "The 3 functionals agree on the sign. They span 0.19 eV, or 23% of r²SCAN+rVV10's value.", "log10_of_the_desorption_rate_per_s": {"about": "Only an estimate, which takes the binding energy for the barrier. Its prefactor of 1e16 per second is assumed, and could be off by two or three powers of ten. Each 0.1 eV of error in the energy is about another, and r²SCAN+rVV10 mostly binds too strongly, so the true rate is probably higher, and may lie outside the range. A reaction may come first.", "150 °C": {"r²SCAN+rVV10": 6, "range_over_the_functionals": [6, 8]}, "300 °C": {"r²SCAN+rVV10": 9, "range_over_the_functionals": [9, 10]}}, "in_r²SCAN+rVV10": {"geometry": {"about": "A bond here is a distance within 0.4 Å of the sum of two covalent radii, or 0.3 Å with H.", "binding": "No atom of it is within bonding distance of the surface, and it has no ordinary hydrogen bond.", "pair_that_comes_nearest_to_a_bond_ang": {"adsorbate O to surface Ru": 3.23}, "height_of_its_lowest_O_over_the_outermost_Ru_ang": 3.22, "its_most_changed_bonds_free_and_adsorbed_ang": {"Si–O": [[1.63, 1.64], [1.628, 1.637], [1.643, 1.638]]}, "largest_move_in_the_slab_but_for_H_ang": {"Ru": 0.01}, "shortest_distance_to_its_periodic_images_ang": 6.26}, "parts_of_the_energy_eV": {"straining_the_slab": 0.01, "straining_the_adsorbate": 0.07, "between_its_periodic_images_without_the_slab": 0.0, "joining_the_two_in_those_shapes": -0.92}, "rVV10's_term_within_the_whole_eV": -0.68, "bader_charges_e": {"net_on_the_adsorbate's_atoms": -0.02}, "dipole_of_the_free_adsorbate_debye": 1.21, "work_function_clean_and_covered_eV": [5.08, 4.62], "d_band_centre_of_the_clean_site_from_the_fermi_level_eV": {"Ru": -1.81}, "structure": {"about": "In Å, from the slab's nearest atom, with z along the outward normal.", "cell_ang": [[13.485, 0.0, 0.0], [-6.743, 11.678, 0.0], [0.0, 0.0, 31.0]], "adsorbate": ["Si 2.95 1.53 3.04", "C 0.53 -1.94 3.02", "C 1.79 -1.08 3.02", "C 1.47 0.42 3.01", "H 0.77 -3.01 2.95", "H -0.06 -1.78 3.92", "H -0.10 -1.70 2.16", "H 2.41 -1.33 3.89", "H 2.39 -1.32 2.14", "H 0.88 0.66 2.12", "H 0.83 0.67 3.87", "C 5.11 -0.05 2.70", "O 4.23 0.95 2.20", "H 4.89 -1.01 2.25", "H 5.03 -0.14 3.79", "H 6.14 0.23 2.44", "C 1.57 3.77 2.71", "O 2.68 2.98 2.32", "H 1.69 4.77 2.28", "H 0.63 3.35 2.34", "H 1.51 3.86 3.80", "C 4.43 2.58 5.00", "O 3.35 1.73 4.61", "H 4.49 2.58 6.09", "H 5.38 2.23 4.59", "H 4.26 3.61 4.66"], "nearest_atoms_of_the_slab": ["H 0.00 0.00 0.00", "H 2.71 4.70 0.00", "H 2.68 0.00 0.01", "H 5.43 -0.01 -0.02", "H -1.35 -2.34 0.01", "H 1.36 -2.34 0.01", "H 4.08 2.36 -0.01", "H 1.33 2.32 0.00", "H 4.05 -2.33 0.01", "H 0.01 4.67 0.01", "H 8.10 0.00 0.01", "Ru 2.70 -1.55 -1.02", "Ru 1.36 0.78 -1.02", "Ru 0.01 -1.56 -1.03", "H 6.75 -2.33 0.01", "H 1.35 7.01 0.01", "H -1.34 2.34 0.01", "Ru 4.05 0.78 -1.02", "H 6.74 2.33 0.02", "Ru 2.71 3.11 -1.02", "Ru 5.40 -1.56 -1.02", "Ru 1.36 5.45 -1.02", "Ru 0.01 3.11 -1.02", "H 0.01 -4.67 0.01", "Ru 6.75 0.78 -1.03", "H -2.69 0.00 0.01", "Ru -1.34 0.78 -1.02", "H 2.70 -4.67 0.01"]}}, "as_the_other_functionals_relaxed_it": {"rev-vdW-DF2": {"lattice_longer_by_percent": 0.5, "distance_from_its_O_to_Ru_ang": 3.31}, "vdW-DF2": {"lattice_longer_by_percent": 3.6, "distance_from_its_O_to_Ru_ang": 3.48}}, "orbital_levels_from_the_vacuum_eV": {"about": "An empty level within 1.2 eV of the vacuum is left out.", "r²SCAN+rVV10": {"free_adsorbate": {"highest_filled": -6.64}}}, "runs_below": "They are those on the slab with its adsorbate, and any that ran out of memory. The references' had like inputs, and are left out with their warnings. The first steps were stopped after six on purpose, which the DFT code can call a failure.", "run_times": ["relaxations with a learned potential, and not DFT (151 atoms): 36 s on one shared H100.", "search for poses with the learned potential PET-MAD-S 1.6.0 and D3 (151 atoms): 1,069 s on 16 vCPUs (Intel Xeon).", "run in the DFT code that needed more memory, 9 runs: 144 to 444 s each on 8 vCPUs (AMD EPYC, Intel Xeon).", "r²SCAN+rVV10 first steps from several poses in the DFT code, 3 runs (151 atoms): 1,495 to 4,078 s each on 16 vCPUs (AMD EPYC, Intel Xeon).", "r²SCAN+rVV10 relaxation, 3 runs (151 atoms): 149 to 446 s each on 16 vCPUs (AMD EPYC, Intel Xeon).", "r²SCAN+rVV10 single point, 4 runs (151 atoms): 474 to 1,415 s each on 16 vCPUs (AMD EPYC, Intel Xeon).", "rev-vdW-DF2 relaxation (151 atoms): 715 s on 16 vCPUs (AMD EPYC).", "rev-vdW-DF2 single point (151 atoms): 103 s on 32 vCPUs (Intel Xeon).", "vdW-DF2 relaxation (151 atoms): 731 s on 16 vCPUs (Intel Xeon).", "vdW-DF2 single point (151 atoms): 121 s on 32 vCPUs (AMD EPYC)."]}